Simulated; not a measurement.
{"material": "amorphous SiO₂/largely crystalline HfO₂ with an oxide layer of Nd", "family": "dipole layers between amorphous silica and largely crystalline hafnia", "design": {"dopant": "Nd", "codopant": null, "share": 50}, "added_cations_1e14_per_cm2": {"Nd": 7.26}, "method": "Learned potentials made this structure. NEP89 quenched the two films, and PET-MAD relaxed them, and then, with every mass set to 25 u, melted the middle of the stack at 5000 K, held it at 3200 K for 4.5 ps, cooled it to 1400 K in 9 ps and then to 100 K, and relaxed it. r²SCAN in our DFT code at 500 eV (PAW, Γ point, dipole correction) then relaxed it for up to 12 steps, towards 0.12 eV/Å. Atoms tagged 0 stayed where the potentials put them, and those tagged 2 moved as one body. The undoped stacks' and crystalline oxides' values were calculated beforehand in our DFT code, with the same PAW files. A threshold shift is the vacuum step of a blank, which is the same stack with a layer of HfO₂, less this stack's. The learned potential is poor for open 4f shells, so it melted La in place of Nd, and only the DFT relaxation tells the two apart. There Nd is trivalent, with its 4f electrons held in the core, so their levels are left out of the gap.", "check_against_measurements": "This method missed its check: for six elements, differences between mean shifts were 0.32 V off, where 0.25 was allowed and predicting no change gives 0.44. That supports a large change's direction, and not its size. The other quantities are unchecked. No measured shift was compared for Nd.", "limits": "There is no silicon channel, gate metal or fixed charge, and the layer was put at the interface by hand. The potentials have no explicit long-range electrostatics. PET-MAD's energies favour large dipoles more than r²SCAN's do, so it probably exaggerates differences between layers. The slab's free faces can set its gap. The melt's height is fixed by an assumed volume for each oxide, which the added thickness mostly repeats.", "note": "This is one small glass. Its step scatters from glass to glass by 0.6 to 1.2 V, depending on the layer, so only the mean of many is a prediction. A state's shares are as our DFT code divides it among the atoms, and another division would give other shares.", "caution": "Some of these results are doubtful; see the notes after them.", "zero_of_the_shifts": "The blank only adds HfO₂ to HfO₂, which should shift nothing, yet its vacuum step lies 0.26 ± 0.05 V from that of the stack with no layer, for an unknown cause. So the zero of these shifts is unsure by about that much, and those from the blank were mostly more negative than the measured ones.", "threshold_shift_of_all_cells_V": {"mean": -0.508, "standard_error": 0.069, "cells": 127, "mean_from_the_stack_with_no_layer": -0.242}, "r2SCAN": {"vacuum_step_hafnia_less_silica_eV": -0.408, "slab_gap_eV": 4.182, "highest_filled_state_shares": {"Si": 0.0, "O": 0.94, "Hf": 0.01, "Nd": 0.04}, "lowest_empty_state_shares": {"Si": 0.19, "O": 0.67, "Hf": 0.07, "Nd": 0.08}, "threshold_shift_V": -1.387, "largest_force_left_eV_per_angstrom": 0.113, "dopants": {"Nd": {"effective_coordination_number": 5.38, "oxygen_bond_angstrom": 2.399, "share_of_its_oxygens_on_Si": 0.28, "share_of_its_oxygens_on_Hf": 0.66}}, "Si_O_Si_bridges": 44, "oxygens_on_one_Si": 8, "O_O_bonds": 0}, "structure_from_the_learned_potentials": {"cell_angstrom": [10.5, 10.5, 29.0], "elements": "Si O O Si O O Si O O O O O O O O O O O Si Si O Si O O O O Si Si O O Si O O Si Si O Si O Si Si O O O O Si Si O O O O O O O Si Si O O O Si Si Si O O Si O O O Si O O O Si O O O O Hf O O O O Hf O O O O Hf O O O O O O Hf O Hf O O Hf O O O O Hf Hf Hf Hf Hf O Hf Hf Hf Hf O Hf Hf Hf O Hf O O O O Hf O Hf O O O O O O O O O O Hf O O Hf O Hf O O O Nd O O Nd O O O Nd Nd Nd O Nd O O O O Nd O Nd", "tags": "00100110100011011001000010011011101100100111100001101101110010010111010111121121111211222212122221221222112121112122112211122111221212221122211211111111111111111111", "positions_angstrom": [[9.808, 4.388, 5.89], [6.827, 3.411, 7.683], [0.391, 6.178, 9.369], [0.954, 9.727, 6.337], [6.502, 7.398, 5.341], [4.966, 6.518, 9.652], [3.019, 4.531, 9.083], [2.878, 5.903, 8.245], [8.518, 7.333, 9.689], [0.759, 0.532, 5.351], [5.803, 4.938, 5.893], [9.678, 7.114, 7.345], [5.332, 5.479, 12.198], [2.211, 0.896, 13.442], [9.866, 4.404, 7.504], [3.246, 8.401, 9.218], [0.22, 0.394, 11.812], [4.779, 7.23, 7.178], [6.358, 0.833, 6.325], [9.636, 9.995, 10.912], [8.28, 4.0, 5.495], [10.03, 7.358, 5.782], [0.396, 3.266, 5.397], [7.738, 0.859, 7.224], [6.265, 4.006, 10.288], [0.888, 8.255, 5.656], [6.811, 3.658, 6.087], [10.003, 7.127, 10.363], [2.892, 9.221, 16.26], [4.859, 0.7, 7.041], [0.078, 4.626, 8.95], [10.024, 4.259, 16.253], [6.119, 3.107, 12.977], [3.263, 0.778, 7.475], [5.819, 3.217, 8.955], [10.148, 3.698, 12.76], [3.914, 7.117, 8.521], [10.159, 9.804, 7.359], [7.725, 9.663, 13.43], [6.037, 6.415, 6.536], [4.265, 3.652, 8.502], [1.164, 9.002, 13.676], [5.739, 1.662, 9.435], [1.541, 3.833, 9.064], [4.36, 6.112, 11.106], [0.844, 1.93, 6.202], [7.196, 6.24, 7.695], [6.655, 10.052, 5.344], [10.175, 5.834, 5.215], [2.416, 9.693, 11.438], [3.232, 4.93, 10.702], [2.39, 1.992, 6.765], [3.771, 7.522, 11.656], [4.442, 1.008, 10.174], [7.415, 8.677, 5.738], [0.019, 8.642, 10.539], [9.67, 4.074, 10.195], [3.224, 0.928, 9.077], [9.21, 0.554, 7.871], [8.287, 7.394, 8.113], [1.481, 10.176, 12.662], [6.299, 2.237, 5.48], [8.869, 8.301, 5.094], [3.592, 8.879, 10.755], [10.222, 1.77, 7.401], [7.871, 4.818, 12.141], [4.808, 9.964, 10.631], [6.382, 4.238, 11.91], [7.6, 8.695, 7.38], [9.169, 0.284, 9.528], [2.43, 9.941, 7.005], [9.414, 4.679, 11.732], [2.507, 3.68, 16.753], [9.802, 8.168, 19.494], [2.668, 5.57, 20.296], [6.212, 9.158, 23.895], [4.369, 6.73, 19.599], [6.394, 6.346, 15.529], [2.713, 9.16, 23.897], [8.52, 3.269, 19.393], [10.35, 1.146, 15.772], [1.105, 1.371, 19.74], [9.688, 5.598, 20.185], [4.458, 6.755, 21.892], [2.796, 0.152, 20.216], [4.258, 0.622, 17.969], [4.456, 2.757, 23.469], [9.71, 6.719, 23.854], [0.96, 9.479, 22.084], [2.71, 3.906, 23.906], [5.919, 2.515, 18.9], [6.208, 1.464, 23.84], [6.96, 3.169, 16.05], [2.71, 0.094, 22.363], [0.952, 1.509, 21.884], [6.212, 0.095, 22.367], [4.456, 1.504, 21.883], [4.727, 8.266, 18.356], [9.711, 0.099, 22.37], [9.712, 9.162, 23.901], [8.328, 8.776, 14.664], [4.461, 9.477, 22.078], [7.96, 1.508, 21.887], [4.462, 8.011, 23.473], [9.698, 4.386, 18.354], [8.045, 7.034, 19.37], [0.958, 2.757, 23.474], [5.984, 1.675, 16.929], [6.205, 3.906, 23.896], [0.8, 6.943, 19.811], [1.354, 4.815, 15.44], [1.59, 7.885, 15.273], [7.963, 8.011, 23.474], [6.253, 6.255, 20.063], [6.208, 5.346, 22.373], [2.709, 5.346, 22.379], [4.533, 1.448, 19.807], [2.926, 2.695, 19.805], [0.961, 8.013, 23.478], [9.708, 1.466, 23.844], [0.968, 5.634, 18.236], [7.676, 8.263, 17.789], [7.762, 0.882, 17.815], [9.71, 5.349, 22.38], [7.963, 6.757, 21.891], [3.048, 9.497, 18.263], [0.701, 3.01, 18.723], [6.188, 0.317, 20.317], [7.961, 4.231, 22.086], [7.964, 9.48, 22.081], [0.165, 8.094, 16.566], [2.71, 6.718, 23.85], [8.349, 5.786, 17.884], [2.706, 1.464, 23.834], [0.959, 4.232, 22.092], [6.213, 6.715, 23.844], [7.795, 1.533, 19.694], [2.819, 6.255, 15.556], [4.456, 4.228, 22.081], [7.958, 2.76, 23.473], [9.708, 3.908, 23.906], [2.493, 4.276, 18.662], [2.464, 7.994, 19.465], [0.956, 6.76, 21.896], [1.326, 0.218, 18.079], [5.309, 1.023, 13.585], [9.924, 6.245, 11.717], [4.47, 2.229, 15.585], [8.842, 2.498, 14.763], [3.944, 1.87, 11.424], [6.137, 9.351, 13.333], [6.105, 0.135, 15.737], [5.824, 8.486, 16.183], [2.135, 1.412, 15.886], [4.933, 4.68, 15.82], [0.373, 6.341, 14.594], [1.832, 2.829, 12.073], [4.211, 5.311, 18.184], [8.475, 9.506, 11.92], [7.82, 0.791, 13.65], [9.704, 0.608, 20.052], [9.531, 9.902, 17.428], [2.055, 3.546, 14.129], [8.766, 6.67, 15.673]]}, "structure_after_r2SCAN": {"cell_angstrom": [10.5, 10.5, 29.0], "elements": "Si O O Si O O Si O O O O O O O O O O O Si Si O Si O O O O Si Si O O Si O O Si Si O Si O Si Si O O O O Si Si O O O O O O O Si Si O O O Si Si Si O O Si O O O Si O O O Si O O O O Hf O O O O Hf O O O O Hf O O O O O O Hf O Hf O O Hf O O O O Hf Hf Hf Hf Hf O Hf Hf Hf Hf O Hf Hf Hf O Hf O O O O Hf O Hf O O O O O O O O O O Hf O O Hf O Hf O O O Nd O O Nd O O O Nd Nd Nd O Nd O O O O Nd O Nd", "tags": "00100110100011011001000010011011101100100111100001101101110010010111010111121121111211222212122221221222112121112122112211122111221212221122211211111111111111111111", "positions_angstrom": [[9.808, 4.388, 5.89], [6.827, 3.411, 7.683], [0.438, 6.216, 9.293], [0.954, 9.727, 6.337], [6.502, 7.398, 5.341], [4.948, 6.529, 9.662], [3.029, 4.538, 9.08], [2.878, 5.903, 8.245], [8.553, 7.329, 9.679], [0.759, 0.532, 5.351], [5.803, 4.938, 5.893], [9.678, 7.114, 7.345], [5.319, 5.516, 12.18], [2.19, 1.015, 13.269], [9.866, 4.404, 7.504], [3.262, 8.423, 9.18], [0.226, 0.511, 11.64], [4.779, 7.23, 7.178], [6.358, 0.833, 6.325], [9.644, 10.033, 10.838], [8.28, 4.0, 5.495], [10.03, 7.358, 5.782], [0.396, 3.266, 5.397], [7.738, 0.859, 7.224], [6.296, 4.105, 10.212], [0.888, 8.255, 5.656], [6.811, 3.658, 6.087], [10.074, 7.186, 10.296], [2.869, 9.49, 15.879], [4.859, 0.7, 7.041], [0.103, 4.661, 8.93], [9.974, 4.456, 15.898], [6.374, 3.2, 12.833], [3.263, 0.778, 7.475], [5.823, 3.243, 8.952], [10.076, 3.777, 12.731], [3.914, 7.117, 8.521], [10.159, 9.804, 7.359], [7.705, 9.818, 13.277], [6.037, 6.415, 6.536], [4.265, 3.652, 8.502], [1.053, 9.098, 13.444], [5.759, 1.691, 9.43], [1.551, 3.831, 9.054], [4.317, 6.147, 11.114], [0.844, 1.93, 6.202], [7.196, 6.24, 7.695], [6.655, 10.052, 5.344], [10.175, 5.834, 5.215], [2.419, 9.788, 11.314], [3.21, 4.948, 10.693], [2.39, 1.992, 6.765], [3.729, 7.57, 11.632], [4.446, 1.042, 10.146], [7.415, 8.677, 5.738], [0.053, 8.717, 10.402], [9.716, 4.124, 10.185], [3.22, 0.957, 9.063], [9.21, 0.554, 7.871], [8.287, 7.394, 8.113], [1.463, 10.29, 12.512], [6.299, 2.237, 5.48], [8.869, 8.301, 5.094], [3.595, 8.924, 10.712], [10.222, 1.77, 7.401], [7.897, 5.115, 11.975], [4.823, 9.999, 10.583], [6.467, 4.38, 11.815], [7.6, 8.695, 7.38], [9.118, 0.325, 9.493], [2.43, 9.941, 7.005], [9.442, 4.804, 11.687], [2.455, 3.854, 16.382], [9.844, 8.499, 19.102], [2.704, 5.883, 19.856], [6.246, 9.519, 23.459], [4.402, 7.009, 19.147], [6.426, 6.59, 15.169], [2.748, 9.521, 23.461], [8.49, 3.609, 19.021], [10.377, 1.346, 15.445], [1.134, 1.667, 19.322], [9.733, 5.927, 19.78], [4.492, 7.116, 21.457], [2.841, 0.455, 19.794], [4.219, 0.974, 17.539], [4.491, 3.118, 23.033], [9.744, 7.08, 23.418], [0.994, 9.84, 21.648], [2.744, 4.267, 23.471], [5.935, 2.834, 18.503], [6.242, 1.825, 23.404], [6.916, 3.495, 15.714], [2.745, 0.456, 21.928], [0.986, 1.87, 21.448], [6.246, 0.456, 21.931], [4.49, 1.865, 21.448], [4.76, 8.546, 17.904], [9.746, 0.46, 21.934], [9.746, 9.523, 23.466], [8.287, 9.03, 14.586], [4.495, 9.838, 21.642], [7.995, 1.869, 21.452], [4.496, 8.372, 23.038], [9.696, 4.673, 17.978], [8.083, 7.366, 19.013], [0.992, 3.118, 23.038], [5.966, 1.981, 16.572], [6.239, 4.267, 23.461], [0.832, 7.257, 19.367], [1.327, 4.971, 15.052], [1.585, 8.046, 15.038], [7.997, 8.372, 23.038], [6.274, 6.55, 19.654], [6.242, 5.707, 21.937], [2.743, 5.707, 21.944], [4.546, 1.772, 19.392], [2.943, 3.004, 19.398], [0.995, 8.374, 23.043], [9.742, 1.828, 23.409], [0.986, 5.921, 17.8], [7.693, 8.595, 17.452], [7.843, 1.253, 17.35], [9.744, 5.71, 21.944], [7.998, 7.118, 21.456], [3.103, 9.786, 17.866], [0.698, 3.338, 18.407], [6.214, 0.639, 19.876], [7.995, 4.592, 21.651], [7.998, 9.841, 21.646], [0.157, 8.303, 16.307], [2.745, 7.079, 23.414], [8.387, 6.114, 17.532], [2.74, 1.825, 23.399], [0.994, 4.594, 21.656], [6.248, 7.076, 23.409], [7.828, 1.842, 19.253], [2.809, 6.397, 15.197], [4.49, 4.589, 21.646], [7.992, 3.121, 23.038], [9.742, 4.269, 23.47], [2.494, 4.568, 18.251], [2.514, 8.29, 19.055], [0.99, 7.121, 21.46], [1.351, 0.5, 17.678], [5.366, 1.235, 13.373], [10.074, 6.315, 11.652], [4.482, 2.507, 15.175], [8.785, 2.664, 14.571], [3.948, 1.955, 11.355], [6.121, 9.475, 13.193], [6.096, 0.421, 15.433], [5.96, 8.736, 15.82], [2.176, 1.612, 15.596], [4.933, 4.96, 15.457], [0.339, 6.542, 14.325], [1.757, 2.843, 11.857], [4.228, 5.581, 17.73], [8.52, 9.486, 11.838], [7.817, 0.944, 13.354], [9.725, 0.919, 19.605], [9.572, 10.182, 17.081], [2.131, 3.776, 13.73], [8.787, 6.899, 15.408]]}, "notes_on_the_results": {"known_limit": "Where our DFT code holds a lanthanide's 4f shell in the core, it uses pslibrary's PAW files with an added f projector. That projector was set by agreement with VASP, so a repeat in VASP isn't wholly independent. "}, "run_times": ["melt and quench of 2 cells with the learned potential PET-MAD, 64 runs (164 atoms): 2,869 to 5,592 s each on 4 vCPUs (AMD EPYC, Intel Xeon).", "r²SCAN relaxation in our DFT code, 127 runs (164 atoms): 146 to 1,504 s each on 16 vCPUs (AMD EPYC, Intel Xeon).", "HSE06 single point in our DFT code, 4 runs (164 atoms): 504 to 680 s each on 16 vCPUs (AMD EPYC, Intel Xeon)."]}